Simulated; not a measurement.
{"formula": "Ni2BiTe", "space_group": "P-6m2", "property": "relaxed structure and formation energy", "method": {"name": "r²SCAN", "program": "dft", "known_error": "On compounds other than oxides and halides in our tests, it missed measured formation enthalpies by 0.06 eV per atom and volumes by 1.6% on average. Its competing phases and elements may have used any of our builds. Put on one zero, their energies agreed within 0.13 meV per atom in nine of ten, but about one magnetic run in fifty ended in another state."}, "notes": ["A learned potential took the relaxation's first steps, and DFT finished it. No distortion of lower symmetry was looked for, except any that an order of spins or orbitals brings, so the crystal may be unstable against one.", "The values with spin–orbit coupling rest on a further run, with no atom moved. All the others leave it out. In our tests on four compounds of Pb, formation energies lay 0.12 eV per atom below measured enthalpies on average without the coupling, and 0.03 below with it.", "The hull is built from a list of measured and predicted phases of these elements, in the same method. Most of those were relaxed by a learned potential and then loosely by DFT, which in a few left the potential's cell as it was.", "In our tests the cohesive energies of 22 transition metals missed by 0.4 eV per atom on average, and a compound carries its elements' errors in proportion.", "Without spin–orbit coupling, which lowers free atoms of Tl, Pb, Bi and Po, the cohesive energy is too high.", "The states at the Fermi level are averaged over about 0.1 eV.", "The formation energy is relative to ferromagnetic fcc Ni, rhombohedral Bi and trigonal Te.", "Our list of phases has no other structure of this formula, so none was compared."], "structure": {"cell": {"a": 4.053, "c": 5.26}, "sites": [["Ni", "2g", 0, 0, 0.2572], ["Bi", "1c", "1/3", "2/3", 0], ["Te", "1f", "2/3", "1/3", 0.5]], "relaxed_in": "r²SCAN", "before_relaxation": {"source": "a calculated one, made by putting other elements into a structure from the Materials Project or the Crystallography Open Database and relaxing it with the learned potential PET-OMat", "space_group": "P-6m2", "cell": {"a": 4.094, "c": 5.251}, "sites": [["Ni", "2g", 0, 0, 0.2568], ["Bi", "1c", "1/3", "2/3", 0], ["Te", "1f", "2/3", "1/3", 0.5]]}}, "values": {"formation_energy_eV_per_atom": -0.083, "energy_above_hull_meV_per_atom": 34, "cohesive_energy_eV_per_atom": 3.55, "band_gap_eV": 0.0, "states_at_fermi_level_per_eV_per_atom": 0.63, "unenhanced_sommerfeld_coefficient_mJ_per_K2_per_mol_of_atoms": 1.5, "density_g_per_cm3": 10.07, "volume_Å3_per_atom": 18.71, "magnetic_order": "none", "formation_energy_with_spin_orbit_eV_per_atom": -0.051, "band_gap_with_spin_orbit_eV": 0.0, "states_at_fermi_level_with_spin_orbit_per_eV_per_atom": 0.66, "dimensions_of_bonding": 3, "is_polar": false, "nearest_neighbours_Å": {"Ni–Ni": 2.55, "Ni–Te": 2.67, "Ni–Bi": 2.7}, "neighbours": {"Ni": "2 Ni at 2.55 and 2.71 Å, 3 Te at 2.67 Å and 3 Bi at 2.70 Å", "Bi": "6 Ni at 2.70 Å", "Te": "6 Ni at 2.67 Å"}, "lowest_mixture_of_other_formulas": [{"formula": "BiNiTe", "space_group": "Pmn2_1", "share_of_atoms": 0.75, "formation_energy_eV_per_atom": -0.157, "structure_is_from": "OQMD"}, {"formula": "Ni", "share_of_atoms": 0.25}], "energy_above_that_mixture_meV_per_atom": 34}, "notes_on_the_results": {"notes": ["Through its 3 Te, Ni shares a face with 1 Ni, and corners with 12 Ni (Ni–Te–Ni 99 to 128°). That count leaves out Bi.", "The relaxed crystal is itself among the listed phases, one built by analogy.", "No lower state came from starting with parallel or opposed spins."]}, "run_times": {"relaxation_and_ground_state": ["r²SCAN single point, 12 runs: from 6 s (4 atoms, 648 k-points, light settings) to 21 s (8 atoms, 350 k-points, spin-polarised, light settings) on 4 vCPUs, summing to 2.5 min.", "r²SCAN relaxation (4 atoms, 567 k-points, 5 steps): 14 s on 4 vCPUs (Intel Xeon).", "r²SCAN relaxation (4 atoms, 3,328 k-points, 5 steps): 10 s on 16 vCPUs (AMD EPYC).", "r²SCAN single point with band energies (4 atoms, 800 k-points, bands at 228 k-points): 12 s on 4 vCPUs (AMD EPYC).", "r²SCAN single point with density of states (4 atoms, 2,156 k-points): 26 s on 4 vCPUs (Intel Xeon).", "r²SCAN+SOC single point with density of states (4 atoms, 2,156 k-points): 36 s on 16 vCPUs (Intel Xeon).", "Together these used 26 vCPU-minutes."]}}